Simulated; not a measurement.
{"property": "core-level binding energies and their shifts (XPS)", "surface": "Si(100)-(2×1), with one H on each dimer atom", "species": "SiH2 (silylene), after a reaction on the surface. Its Si is bonded to 2 Si of the surface. It has gone into one of the slab's bonds. Within the slab 1 Si–Si bond opened.", "structure_from": "r²SCAN+rVV10 in our DFT code relaxed it, after a search with a learned potential. That search was for the whole adsorbate and met this product on the way, so other products may lie lower, and the barrier to it wasn't calculated. In that functional it lies at -3.25 eV from the clean slab and the free adsorbate.", "series": ["Core levels of the products of the adsorption of SiHx on Si(100)-(2×1), with one H on each dimer atom, changing the number of H", "Core levels of the products of the adsorption of SiH2 on the metals, nitrides and oxides that meet in selective deposition, changing the surface", "Core levels of the products of the adsorption of SiH2 on Si(100), changing how the surface is ended"], "slab": "The slab was cut from the bulk crystal, with 7 atomic layers and an H-capped back. The lowest 2 layers and their H are held. Here its cell has 57 Si and 26 H in all, on 1.18 nm², which makes 0.85 of the added species per nm². This is the flat monohydride, whereas a wafer that was last cleaned in HF is rougher and richer in H.", "definition": "A binding energy is the energy that takes one electron out of that atom's core shell, with the other electrons relaxed and the nuclei held, as in the main line of an X-ray photoelectron spectrum (XPS). It counts from the clean face's vacuum level, with the substrate's own lines held where they are on the clean face, as spectra are aligned in practice. A measured spectrum counts from the sample's Fermi level, and so lies several eV lower, so it's the distances between the lines here, the substrate's included, that compare with one. A shift is this line less the other, so that a positive one is a higher binding energy. Its initial-state part is the change in the depth of the shell's Kohn–Sham level without a hole, and its final-state part is the rest, which is negative where the hole is better screened. Satellites, multiplets and vibrations are left out.", "method": "Plane-wave PAW DFT in VASP 6.6.1, in r²SCAN, HSE06 and PBEsol, all on that one structure, with a cutoff of 450 eV, real-space projectors, Gaussian smearing of 0.05 eV, a shifted 2×2 mesh, and the Coulomb kernel cut off across the vacuum. The PAW files are Si_GW and H. Each energy is the difference of two self-consistent total energies, with and without the hole (ΔSCF). The hole is spherical and has no spin, and the rest of the core is frozen. The runs have no spin. The electron leaves the slab. Our own classical correction turns the thin slab, with a hole in every cell, into a thick solid with one hole. It treats the hole as a charge in a layered dielectric (after Komsa and Pasquarello, Phys. Rev. Lett. 110, 095505, 2013), whose permittivity is the slab's own answer to a field in r²SCAN. With a hole the bands' fillings are held, with few or no empty bands, so VASP's warnings of too few bands and of their order are expected. The energy is minimised until a step gains under 3 meV, or for at most 16 steps (twice, if those still gain over 30), in PBEsol from the ground state's orbitals, and then in each other functional from the last one's. That aims at the state which grows out of the ground state, though where the hole pulls an empty level down, electrons can drift into it. HSE06 took one point of that mesh, plus r²SCAN's change from there to the whole mesh. Charges are Bader's, from critic2, and count the hole's own. They're only a rough guide to a shift, since a hole makes its atom's basin swell, and the border between two atoms of one element moves easily. So a species' gain of Bader electrons overstates what the hole draws from the slab, most of all where its atom is bonded to the surface. A bond here is a distance within about 0.4 Å of the sum of two covalent radii. For H that is 0.3 Å, so a line's fragment may be named without an H that bridges to the surface.", "scale": "The calculation gives only differences, so each functional is made to match one measured line of each element, which no shift depends on: Si 2p3/2 at 107.1 eV in SiH4 gas (our estimate from the 107.3 eV that Ozaki et al., 2016 give for Si 2p, which we take for the doublet's centre).", "known_errors": "Our lab check was on bare and ended faces of Si, Ge, diamond and SiC, small organic molecules on Si and Ge, and bare III–V faces. r²SCAN missed 31 measured shifts between two lines of one element in one sample by 0.12 eV on average, or 25% of their mean size (HSE06 by 0.12 eV and PBEsol by 0.14 eV), and by 0.6 at most, and had the right sign in 24 of the 25 of 0.2 eV or more. It missed 6 distances between lines of unlike elements by 0.17 eV on average, or 0.06% (HSE06 by 0.16 eV and PBEsol by 0.24 eV), and by 0.3 at most. In a change of those from one species or surface to another it missed by 0.23 eV, or 25% of the changes' mean size. That met our own marks. It had no case like this one, with such a species on this sort of substrate, so these values' errors may be larger. On the molecules by which we chose the PAW files, r²SCAN's shifts differed on average from those of all-electron PySCF, whose whole core relaxes, by 0.18 eV for Si (7%; 6 molecules; 0.11 eV in the final-state part alone). In tests on a few insulators and semiconductors, a line moved by 0.03 eV on average and 0.16 at most with the holes twice as far apart, at the same coverage (21 holes, in PBEsol); by 0.03 eV on average and 0.10 at most with a thicker slab (9 holes, in PBEsol); by 0.01 eV on average and 0.08 at most with a finer k-mesh (15 holes, in PBEsol); by 0.03 eV on average and 0.13 at most with a cutoff of 600 eV and exact projectors (9 holes, in r²SCAN). No shift of a surface species from a free molecule was checked against measurements, and such a one also has the error of the face's vacuum level. The lines are for this coverage, and include the field of the species in the other cells. In three PBEsol tests outside metals, a quarter of the coverage moved a line by 0.14 to 0.37 eV, or 14 to 27% of the species' change to the vacuum level. A line also depends on its structure: bonds 0.02 Å shorter moved one molecule's Hf 4f by 0.22 eV.", "substrate": {"about": "Its own lines are of a hole on one atom near the clean slab's middle, which is only 4 Å under its outermost atoms, moved by their initial-state shifts to the mean of that element's atoms there.", "binding_energy_eV": {"Si 2p3/2": {"r²SCAN": 103.85, "HSE06": 103.91, "PBEsol": 103.99}}, "standard_deviation_of_those_atoms'_levels_in_r²SCAN_eV": {"Si": 0.17}, "electronic_permittivity_in_the_slab's_middle_in_r²SCAN": 11.1, "change_of_the_vacuum_level_from_the_clean_face's_in_r²SCAN_eV": -0.01}, "lines": [{"line": "Si 2p3/2", "atom": "Si1", "which_is": "Si in SiH2, bonded to 2 H, and to 2 Si of the surface", "atoms_like_it_with_itself": 1, "bond_lengths_ang": {"H": [1.49, 1.49], "surface Si": [2.34, 2.34]}, "height_over_the_clean_face's_outermost_heavy_atom_ang": 1.5, "binding_energy_eV": {"r²SCAN": 104.45, "HSE06": 104.47, "PBEsol": 104.49}, "shifts": [{"from": "the substrate's own line", "eV": {"r²SCAN": 0.6, "HSE06": 0.56, "PBEsol": 0.5}, "initial-state_part_in_r²SCAN_eV": -0.13, "final-state_part_in_r²SCAN_eV": 0.73}, {"from": "free SiH2's Si bonded to 2 H", "eV": {"r²SCAN": -3.84, "HSE06": -3.83, "PBEsol": -3.93}, "initial-state_part_in_r²SCAN_eV": -0.53, "final-state_part_in_r²SCAN_eV": -3.31}], "in_r²SCAN": {"bader_charge_without_and_with_the_hole_e": [1.23, 0.03], "species'_gain_of_bader_electrons_with_the_hole": 1.45, "correction_for_the_hole's_images_already_included_eV": 2.54}}, {"line": "Si 2p3/2", "atom": "Si2", "which_is": "surface Si bonded to H and 2 Si, and to Si of the species", "atoms_like_it_with_itself": 2, "bond_lengths_ang": {"H": [1.5], "Si": [2.35, 2.35], "species Si": [2.34]}, "height_over_the_clean_face's_outermost_heavy_atom_ang": 0.1, "binding_energy_eV": {"r²SCAN": 104.13, "HSE06": 104.17, "PBEsol": 104.22}, "shifts": [{"from": "the substrate's own line", "eV": {"r²SCAN": 0.28, "HSE06": 0.26, "PBEsol": 0.22}, "initial-state_part_in_r²SCAN_eV": -0.1, "final-state_part_in_r²SCAN_eV": 0.38}], "in_r²SCAN": {"bader_charge_without_and_with_the_hole_e": [0.67, -0.79], "correction_for_the_hole's_images_already_included_eV": 2.39}}], "agreement_of_the_functionals": {"shifts_whose_sign_they_agree_on": 3, "shifts_whose_sign_they_disagree_on": 0, "their_mean_span": "0.08 eV, or 5% of the shifts' mean size"}, "clean_face's_top_atoms'_binding_energies_in_r²SCAN_eV": ["Si bonded to H and 3 Si, 0.0 Å deep: 104.12", "Si bonded to 4 Si, 1.2 Å deep: 103.87"], "structure": {"about": "In Å, with z along the outward normal. The atoms with lines are numbered, and the rest of the species and the slab's nearest atoms follow.", "cell_ang": [[10.872, 0.0, 0.0], [0.0, 10.872, 0.0], [0.0, 0.0, 22.0]], "atoms": ["Si1 0.00 0.00 0.00", "Si2 1.33 -1.32 -1.40", "H 0.85 0.85 0.87", "H -0.86 -0.85 0.87", "H 2.22 -2.22 -0.59", "Si -1.33 1.33 -1.40", "Si -0.05 -2.67 -2.74", "Si 2.68 0.05 -2.74", "H -2.21 2.22 -0.58", "H -1.50 -3.94 -0.13", "H 3.94 1.50 -0.13", "H -3.95 -1.49 -0.13", "H 1.50 3.95 -0.13"]}, "run_times": ["the ground state of a slab in VASP, in PBEsol and then r²SCAN, with its answer to a field (83 atoms): 394 s on 16 vCPUs (Intel Xeon).", "the ground state of a slab in VASP, in PBEsol and then r²SCAN and then HSE06 (83 atoms): 392 s on 16 vCPUs (AMD EPYC).", "a core hole of a slab in VASP, in PBEsol and then r²SCAN, 2 runs (83 atoms): 217 to 218 s each on 16 vCPUs (AMD EPYC).", "a core hole of a slab in VASP, in PBEsol and then r²SCAN and then HSE06, 2 runs (83 atoms): 271 to 327 s each on 16 vCPUs (AMD EPYC, Intel Xeon)."]}